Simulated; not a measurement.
{"formula": "Ag2Mo2O7", "space_group": "C2/m", "property": "electric field gradients and quadrupole couplings", "method": {"name": "r²SCAN", "program": "dft", "known_error": "In our tests on 74 crystals, 83 quadrupole couplings of various elements lay typically 10% from the measured ones, and within 25% four times in five, though small ones can be far off."}, "notes": ["The gradients are for atoms at rest. Vzz is the tensor's principal value of largest size. A coupling is the size of eQVzz/h, for the isotope's tabulated quadrupole moment Q (Stone, IAEA, INDC(NDS)-0833, 2021). A site's number counts its element's sites in the structure's order.", "The remaining notes are on the crystal's structure and ground state.", "r²SCAN puts Cu's and Ag's filled d levels too high, so such a compound's gap is typically 0.8 to 1.5 eV too narrow, and can close."], "caution": "The crystal's structure or ground state is in some doubt; see the notes after the results.", "structure": {"cell": {"a": 7.443, "b": 8.647, "c": 5.481, "beta": 101.52}, "sites": [["Ag", "4g", 0, 0.2967, 0], ["Mo", "4i", 0.2335, 0, 0.4213], ["O", "2c", 0, 0, 0.5], ["O", "4i", 0.3994, 0, 0.6971], ["O", "8j", 0.2483, 0.1653, 0.2427]], "relaxed_in": "r²SCAN", "starting_structure": "a calculated one from the Alexandria database"}, "values": {"sites": {"Ag": {"Vzz_1e21_V_per_m2": -4.14, "asymmetry": 0.24}, "Mo": {"Vzz_1e21_V_per_m2": 6.57, "asymmetry": 0.38, "isotope": "95Mo", "quadrupole_coupling_size_MHz": 3.49, "highest_NQR_line_MHz": 1.02}, "O1": {"Vzz_1e21_V_per_m2": 6.29, "asymmetry": 0.07, "Vzz_axis": "towards a neighbouring Mo", "isotope": "17O", "quadrupole_coupling_size_MHz": 3.89, "highest_NQR_line_MHz": 1.17}, "O2": {"Vzz_1e21_V_per_m2": 2.88, "asymmetry": 0.41, "Vzz_axis": "at 30° to its shortest bond (to Mo)", "isotope": "17O", "quadrupole_coupling_size_MHz": 1.78, "highest_NQR_line_MHz": 0.519}, "O3": {"Vzz_1e21_V_per_m2": -3.66, "asymmetry": 0.79, "Vzz_axis": "at 85° to its shortest bond (to Mo)", "isotope": "17O", "quadrupole_coupling_size_MHz": 2.27, "highest_NQR_line_MHz": 0.62}}}, "ground_state": {"method": "r²SCAN", "program": "dft", "energy_above_hull_meV_per_atom": 22, "magnetic_order": "none"}, "notes_on_the_results": {"notes": ["By Löwdin's projections, O1's p orbital along the axis of Vzz holds 1.52 electrons, and the two across it 1.71 each on average; O2's p orbital along the axis of Vzz holds 1.54 electrons, and the two across it 1.64 each on average; O3's p orbital along the axis of Vzz holds 1.68 electrons, and the two across it 1.57 each on average. These counts move charge from anions to cations, so they compare only between sites with like neighbours, and to about 0.03 electron. In our tests an imbalance of under 0.2 electron followed the gradient poorly.", "The remaining notes are on the crystal's structure and ground state.", "The crystal lies 22 meV per atom above another structure of this formula, one from Alexandria in space group P-1."]}, "run_times": {"this_property": ["r²SCAN single point with electric field gradients (11 atoms, 240 k-points): 16 s on 4 vCPUs (AMD EPYC).", "r²SCAN single point (11 atoms, 240 k-points): 23 s on 4 vCPUs (AMD EPYC).", "Together these used 2.6 vCPU-minutes."]}}